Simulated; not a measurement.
{"film": "amorphous In–Ga–Zn oxide (In:Ga:Zn = 4:2:3)", "defect": "one H in an oxygen vacancy", "method": "Plane-wave PAW DFT in VASP 6.6.1, with the potentials In_d, Ga_d_GW, Zn, O and H, at 450 eV, in a periodic amorphous cell of about 72 metal atoms, made self-consistent at the one k-point (¼, ¼, ¼). Each run begins with a rough one in PBEsol, which in a charged cell gives a BRMIX warning, as it starts from neutral atoms. Every run is a single point at a structure that r²SCAN relaxed in our DFT code, in a cell that a learned potential had quenched. A defect's structure is a minimum from a search about one site. It needn't be the lowest there, nor its charge the stable one. The cell has one defect for about 100 O, and a uniform background cancels any charge. Its O are matched to the perfect film's by the least movement, which also names any vacant site, and a distance from the defect is from the nearest of that site and its H. r²SCAN and LAK are meta-GGAs, and HSE06 is a screened hybrid. A quadrupole coupling, as NMR sees it, is C_Q = eQV_zz/h, where V_zz is the largest principal value in size of the electric field gradient at the nucleus, with the atoms at rest and no spin. η is that tensor's asymmetry, from 0 to 1, and near 1 the sign of C_Q means little. Q is 2.85783 for ²H, −25.58 for ¹⁷O, 772 for ¹¹⁵In, 107 for ⁷¹Ga and 122 for ⁶⁷Zn, in mb (Pyykkö, Mol. Phys. 116, 1328, 2018), the last good to 8%. The cores are frozen, so their polarisation is left out. The atoms described are any H, any hydroxyl's O, the nearest metal to any H on metal and, where electrons are trapped, the nearby metal or pair of metals whose spheres gain most s electrons in r²SCAN. Beside an H, those must also match the metals that hold the electrons in our DFT code. If that leaves no O or no metal, the most changed one is added, which is that within 4 Å whose 1s level the defect moves most, up or down. In, Ga and Zn count as bonded to O within 2.65, 2.35 and 2.5 Å, and to H within 2.45, 2.2 and 2.25, and H to O within 1.3.", "film's_making": "The film is modelled by 6 cubic, periodic and stoichiometric cells of 168 atoms, with no surface and no hydrogen of their own. A learned potential cooled each from a melt, at 10 K/ps from 1,900 to 700 K, at no pressure. 2 more of this film's cells were dropped for beginning to crystallise. r²SCAN relaxed the cells to zero pressure, though a cube keeps a shear stress of about 1 GPa, and aged them: it put a vacancy (neutral, and +2) or a proton at each O, or a hydride beside each metal atom, relaxed, undid that and relaxed again, and kept any form that was over 0.04 eV lower with no O–O or metal–metal bond. A wider search can still find lower ones. A sputtered or ALD film isn't made so, and its structure may differ.", "known_errors": "Against PySCF's r²SCAN with all electrons in 11 small molecules, the gradients at In, Ga and Zn were on average 10 to 12% too small with the usual potentials, and 2 to 4% with semicore ones, which free the next s and p shells. With either they were about 4% too small at O, and 3% too large at H. In four cells of amorphous InGaZnO₄, semicore potentials raised In's by 10%, Ga's by 9% and Zn's by 4%. No value here is corrected for that. In five defects' cells with the usual potentials, a cutoff of 600 eV or four k-points moved an element's in r²SCAN by under 1% on average. No larger cell was tried, and no second code has repeated a film.", "lab_check": "Against seven measured couplings of Zn, Ga and O in crystalline oxides and hydroxides, r²SCAN's median miss was 20%, which misses our bar of 15%, LAK's 20% and HSE06's 18%. r²SCAN's were 20 to 26% too small at three Ga, 43% at the one Zn, and up to 17% too large at three O. With semicore potentials, which we tried afterwards, its median miss was 18%. We found none at In or H, or in a film.", "series": "Quadrupole couplings: single H atoms in oxygen vacancies in amorphous In–Ga–Zn oxide (In:Ga:Zn = 4:2:3)", "cell": {"name": "cell 2, site 107", "atoms_with_no_defect": "In32 Ga16 Zn24 O96", "side_Å": 12.93, "film's_density_g/cm³": 6.04}, "charge": "+1", "hydrogen_is": "H on metal", "metals_about_the_vacant_site_in_the_perfect_film": "InGaZn2", "atoms_within_4_Å_of_the_defect_or_described_below,_by_their_numbers_in_this_cell,_xyz_in_Å": "the vacant site: -0.32 0.11 0.13; H 167: 0.00 0.00 0.00; Zn 71: 1.30 -1.02 0.42; Zn 51: 0.56 0.58 -1.50; O 118: 2.35 -0.44 -1.40; Ga 42: 0.02 2.32 1.91; O 103: -1.18 1.17 2.64; O 127: 0.34 -1.59 2.51; O 101: 0.51 2.54 -1.57; Ga 40: -1.12 -0.60 2.96; O 75: 1.09 -2.79 -0.45; O 110: 1.78 2.06 1.50; O 99: 0.06 -0.13 -3.18; O 125: -2.67 -1.08 2.02; O 122: 2.87 -0.82 1.53; O 114: -0.75 3.54 0.78; Zn 63: 2.09 3.00 -0.24; In 0: -0.32 -3.19 -1.85; O 163: -2.17 -2.93 -0.91; In 18: -3.51 -1.82 0.20; In 17: -1.43 3.41 -1.31; O 117: -2.94 -0.81 -2.45; O 109: -2.25 2.07 -2.68", "about_this_form": ["The film doesn't go back once this defect is undone, so its changes include a lasting rearrangement."], "nuclei": [{"nucleus": "²H of atom 167", "is": "an H on metal", "neighbours_(and_how_many_O_each_metal_has)": "Zn at 1.70 Å (4 O), Zn at 1.71 Å (3 O); nearest O at 2.77 and 2.99 Å", "C_Q_MHz": {"r²SCAN": -0.039, "LAK": -0.04, "HSE06": -0.041}, "η": {"r²SCAN": 0.72, "LAK": 0.72, "HSE06": 0.73}}, {"nucleus": "¹⁷O of atom 163", "is": "the most changed O within 4 Å", "neighbours_(and_how_many_O_each_metal_has)": "Ga at 1.98 Å (6 O), In at 2.06 Å (5 O), In at 2.09 Å (5 O)", "from_the_defect_Å": 3.71, "in_the_perfect_film": "Ga at 1.90 Å (4 O), In at 2.10 Å (5 O), In at 2.11 Å (5 O)", "moved_from_there_Å": 0.31, "in_the_perfect_film_in_r²SCAN": {"C_Q_MHz": 6.14, "η": 0.17}, "C_Q_MHz": {"r²SCAN": 5.64, "LAK": 5.29, "HSE06": 5.84}, "η": {"r²SCAN": 0.73, "LAK": 0.69, "HSE06": 0.77}}, {"nucleus": "⁶⁷Zn of atom 71", "is": "the nearest metal to an H on metal", "neighbours": "O at 1.93, 1.98, 2.17 and 2.37 Å; H at 1.70 Å; nearest metal Zn at 2.61 Å", "from_the_defect_Å": 1.7, "in_the_perfect_film": "O at 1.94, 1.95, 2.06, 2.15 and 2.42 Å; nearest metal Zn at 2.76 Å", "moved_from_there_Å": 0.06, "in_the_perfect_film_in_r²SCAN": {"C_Q_MHz": -16.7, "η": 0.97}, "C_Q_MHz": {"r²SCAN": -17.8, "LAK": -18.1, "HSE06": -18.6}, "η": {"r²SCAN": 0.96, "LAK": 0.98, "HSE06": 0.97}}], "other_atoms_within_4_Å": {"columns": "the atom (and its neighbours), its distance from the defect in Å, C_Q in MHz in the perfect film in r²SCAN, the same here in r²SCAN, LAK and HSE06, and η here in r²SCAN", "rows": ["Zn 51 (3 O and 1 H, was 4 O) 1.71 21.9 23.3 23.7 23.7 0.32", "O 118 (InGaZn2) 2.77 3.60 3.19 2.98 3.39 0.32", "Ga 42 (4 O) 2.86 6.3 20.7 20.8 21.4 0.37", "O 103 (InGa2) 2.86 5.01 4.79 4.47 4.93 0.77", "O 127 (Ga2Zn2) 2.99 2.21 2.51 -2.32 2.67 0.97", "O 101 (In2Zn2) 3.03 2.09 2.71 2.58 2.84 0.56", "Ga 40 (4 O) 3.03 16.8 16.5 16.5 17.2 0.86", "O 75 (In3Zn) 3.03 2.67 2.69 2.51 2.78 0.75", "O 110 (GaZn3) 3.11 3.32 4.94 4.65 5.11 0.60", "O 99 (InGaZn) 3.18 5.39 5.83 5.52 6.01 0.26", "O 125 (In2GaZn) 3.24 -3.45 -3.19 -2.95 -3.34 0.56", "O 122 (Zn4) 3.35 -1.76 -1.43 -1.38 -1.45 0.43", "O 114 (In2GaZn) 3.51 -2.58 2.63 2.57 2.75 0.75", "Zn 63 (5 O) 3.67 6.3 -6.2 -6.3 -6.4 0.15", "In 0 (5 O) 3.70 -172 329 326 347 0.60", "In 18 (5 O) 3.73 259 187 184 198 0.87", "In 17 (5 O) 3.76 215 246 242 258 0.39", "O 117 (InGa2, was In2Ga) 3.79 4.75 4.19 3.88 4.38 0.28", "O 109 (In3) 3.93 6.24 6.10 5.69 6.35 0.15"]}, "run_times": ["r²SCAN ground state, with core levels and field gradients, in VASP, 2 runs (168 atoms): 508 to 690 s each on 16 vCPUs (AMD EPYC, Intel Xeon).", "LAK ground state, with core levels and field gradients, in VASP (168 atoms): 775 s on 16 vCPUs (AMD EPYC).", "HSE06 ground state, with core levels and field gradients, in VASP (168 atoms): 2,029 s on 16 vCPUs (Intel Xeon)."]}